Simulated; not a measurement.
{"formula": "Na", "space_group": "Im-3m", "property": "relaxed structure and ground state", "method": {"name": "r²SCAN+D4", "program": "dft", "in_general": "The crystal is relaxed with density functional theory in a plane-wave PAW code, using r²SCAN+D4, with spin. That is r²SCAN, a meta-GGA functional, with the D4 correction for dispersion forces. DFT starts from a learned potential's guess (PET-MAD or PET-OMat) where that lies near the starting structure, and from the starting structure too where the guess goes far. A few collinear magnetic orders are tried wherever a moment survives, and the relaxation keeps the starting symmetry unless such an order lowers it. All this is at 0 K, for perfectly ordered crystals, without zero-point energy, spin–orbit coupling or a Hubbard U. D4 adds an attraction between pairs of atoms, whose strength goes by their elements, their numbers of neighbours and their estimated charges, and a term for triples. For many elements the pairs' strength can change abruptly with the number of neighbours, which put steps of up to 40 meV per atom in the energies of their measured crystals as we scaled the cells. Such steps turned up with Be, Na, Mg, K, Ca, Cr, Mn, Fe, Co, Ni, Rb, Sr, Tc, Ru, Pd, In, Sn, Cs, Ba, Eu, Re, Os, Tl and Pb, though seldom with some of them. Smaller ones, of up to about 7 meV per atom, also turned up with some of the other elements, most often Mo and W."}, "notes": ["The dispersion term of r²SCAN+D4 can change abruptly with an atom's number of neighbours. As we scaled measured crystals' cells, this put steps of up to 18 meV per atom in the energies of some with Na. We didn't check this crystal or its elements' references for such a step. One could make its cell and energy wrong."], "structure": {"cell": {"a": 4.22}, "sites": [["Na", "2a", 0, 0, 0]], "relaxed_in": "r²SCAN+D4", "starting_structure": "a measured one from the Crystallography Open Database", "before_relaxation": {"space_group": "Im-3m", "cell": {"a": 4.235}, "sites": [["Na", "2a", 0, 0, 0]]}}, "values": {"volume_Å3_per_atom": 37.58, "density_g_per_cm3": 1.02, "formation_energy_eV_per_atom": 0.0, "band_gap_eV": 0.0, "magnetic_order": "none"}, "measured": ["Measured at 78 K: a = 4.235 Å (Barrett, Acta Crystallographica, 1956; COD 9011002). The relaxed volume is 1.1% smaller."], "notes_on_the_results": {"notes": ["Relaxed Na: space group Im-3m, 1 atom in the primitive cell, 37.58 Å³ per atom, 1.02 g/cm³", "Neighbours: Na has 8 Na at 3.65 Å [cube].", "Formation energy: 0.000 eV per atom, from bcc Na (space group Im-3m).", "Magnetism: no moments survive from a start with parallel spins. The first, coarse run had moments, which died in the relaxation.", "Band gap (r²SCAN+D4): none, so it is a metal. The density of states at the Fermi level, averaged over about 0.1 eV, is 0.45 per eV per atom."]}, "run_times": {"this_calculation": ["r²SCAN+D4 single point (1 atom, 6×6×6 k-mesh, spin-polarised): 2 s on 4 vCPUs (AMD EPYC).", "r²SCAN+D4 relaxation, 3 runs (1 atom): from 4 s (18×18×18 k-mesh, 2 steps) to 11 s (14×14×14 k-mesh, spin-polarised, 4 steps) on 4 vCPUs (AMD EPYC), summing to 24 s.", "r²SCAN+D4 single point with band energies (1 atom, 11×11×11 k-mesh, bands at 198 k-points): 2 s on 4 vCPUs (AMD EPYC).", "Together these used 1.9 vCPU-minutes."]}}